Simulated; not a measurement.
{"formula": "Ta3W", "space_group": "Cmmm", "property": "optical response and colour of a metal", "method": {"name": "r²SCAN", "program": "dft", "known_error": "In our tests on 21 metals, its reflectance near 633 nm missed the measured one by 4 percentage points in the median, but by 19 to 28 in copper, TiN and AuAl₂, and in an earlier test by 38 in VN."}, "notes": ["The spectrum is that of independent particles, without local fields or spin–orbit coupling. The free electrons' damping isn't calculated, but taken as 0.1 eV. The transitions between bands are smeared by 0.1 eV, and their lifetimes, which would smooth peaks and dips, are left out.", "A reflectance is a flat surface's at normal incidence, and the colour is that of its mirror reflection in daylight. They and ε are means over polarisations. The film is free-standing and has that mean ε, and the sunlight is AM1.5G. The sphere is far smaller than the wavelength, and a value for a range is a mean over photon energy.", "The lowest plasmon is taken as the first energy at which ε₁ rises through zero with an ε₂ under 2, or under 5 if that zero is sharp. The strongest peak of energy loss can lie far higher. Over 8 eV ε₁ often grazes zero, so the plasmon can be many eV wide, and another zero could have counted. Its energy hasn't been tested against measurement."], "caution": "The crystal's structure or ground state is in some doubt; see the notes after the results.", "values": {"unscreened_plasma_energy_of_free_electrons_eV": 7.46, "least_unscreened_plasma_energy_over_polarisations_eV": 7.07, "polarisation_of_plasmon_and_onset": "along a", "lowest_plasmon_eV": 23.27, "interband_onset_eV": null, "reflectance_percent": {"450 nm": 48, "550 nm": 48, "633 nm": 49, "650 nm": 50}, "permittivity_at_633_nm": {"ε1": 0.04, "ε2": 15}, "interband_ε2": {"0.5 eV": 59, "0.75 eV": 23, "1 eV": 13, "1.25 eV": 11, "1.5 eV": 9.8, "2 eV": 15, "3 eV": 17, "5 eV": 14}, "colour_CIELAB": {"L*": 75, "a*": 1, "b*": 0, "C*": 1}, "sunlight_absorbed_by_an_opaque_piece_percent": 34, "daylight_through_a_10_nm_film_percent": 27, "width_of_hyperbolic_range_eV": 0.0, "absorption_of_a_small_sphere_in_water_um2_per_um3": {"400 to 700 nm": 14, "700 to 1350 nm": 5.8}, "mean_interband_ε2_from_800_to_2500_nm": 19}, "structure": {"cell": {"a": 3.248, "b": 4.663, "c": 9.199}, "sites": [["Ta", "2a", 0, 0, 0], ["Ta", "4l", 0, 0.5, 0.2578], ["W", "2d", 0, 0, 0.5]], "relaxed_in": "r²SCAN", "starting_structure": "a calculated one from the Alexandria database"}, "ground_state": {"method": "r²SCAN", "program": "dft", "energy_above_hull_meV_per_atom": 39, "magnetic_order": "none"}, "notes_on_the_results": {"notes": ["The free electrons' plasma energy is 7.46 eV (8.1 along a, 7.1 along b and 7.1 along c). The plasmon is given for light polarised along a, where the crystal conducts best. That polarisation's ε₁ first rises through zero at 2.16 eV, but with an ε₂ of 16 that is too damped to count as a plasmon. The lowest zero that is sharp, or has little loss, is the plasmon at 23.27 eV.", "Up to 8 eV, the mean ε₂ of the transitions between bands has local peaks of 17 at 3.1 eV and 20 at 5.6 eV. For light polarised along a, the ε₂ of the transitions between bands is already over 1 at 0.3 eV, the lowest energy that is looked at, so no onset is given. A clear window, in which it stays under 1 just above the plasmon, is looked for only where the plasmon lies under 5 eV.", "At 633 nm, by axis, ε is −1.1 + 17i along a, −0.75 + 13i along b and 2.0 + 16i along c. Depending on the polarisation, it reflects 52% along a, 48% along b and 48% along c, a contrast of 4 points.", "The absorption of a small sphere of it in water has no strong, clear peak between 0.5 and 5 eV, but rises to 30 μm² per μm³ by 5 eV. The sphere's plasmon needs ε₁ near −3.5 and a small ε₂.", "From 1.84 eV to 2.15 eV, ε₁ is negative for one polarisation and positive for another, and that is the widest of several such stretches. But to count as hyperbolic it has to be larger in size than ε₂ in both, and no such range is 0.05 eV wide. Within that stretch it comes nearest at 1.92 eV, where ε is −1.3 + 17i along a, −1.3 + 13i along b and 1.5 + 15i along c.", "The remaining notes are on the crystal's structure and ground state.", "The crystal lies 39 meV per atom above another structure of this formula, one from Alexandria in space group Immm."]}, "run_times": {"this_property": ["r²SCAN single point with independent-particle optics (4 atoms, 1,024 k-points, 42 empty bands): 6.0 min on 4 vCPUs (AMD EPYC)."]}}